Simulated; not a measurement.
{"formula": "Li2TaNbO6", "space_group": "R3", "property": "point defect", "of": {"defect": "W on Nb's site"}, "method": {"name": "HSE06 supercell at one k-point, with the atoms relaxed from where r²SCAN left them after a search in PBEsol, and corrected for its size, with r²SCAN's changes of energy in a larger supercell of 190 atoms", "program": "VASP 6.6.1, with our DFT code for the band gap and the permittivities, and pydefect 0.10.1 for the correction", "known_error": "Twenty donors' levels were 0.13 eV from measured ones on average, but the eight deeper than 0.1 eV were 0.3 off and the worst 1.2; those tests had no larger supercell and no relaxation in the hybrid."}, "notes": ["Charges from +1 to −1 were calculated, in a supercell of 80 atoms whose images lie 10.3 Å apart. There, at one mean-value k-point, away from Γ, VASP relaxed ten defect structures with PBEsol, and then, with r²SCAN, the best at each charge that the defect held. A relaxation stops, often at its first step in the second functional, once it is predicted to gain under 4 meV more in the first or 8 meV in the second, and that gain is counted. One that runs out of steps may have up to 50 meV left. The size correction (after Kumagai and Oba) uses a static permittivity of 29 to 41 by axis.", "Only the nearest neighbours are listed, so longer bonds may be left out.", "In such a compound of Nb and Ta, HSE06's gap may be too wide as well as too narrow, and the levels' depths err with it.", "The remaining notes are on the crystal's structure and ground state.", "In a wide-gap oxide of Ti, V, Nb, Ta, Mo or W, the gap in r²SCAN is typically 0 to 15% below the measured edge of absorption, by our tests."], "caution": "Some of these results are doubtful; see the notes after them.", "structure": {"cell": {"a": 5.136, "c": 13.84}, "sites": [["Li", "3a", 0, 0, 0], ["Li", "3a", 0, 0, 0.4965], ["Ta", "3a", 0, 0, 0.7152], ["Nb", "3a", 0, 0, 0.2159], ["O", "9b", 0.0456, 0.3437, 0.7814], ["O", "9b", 0.0466, 0.7029, 0.2817]], "relaxed_in": "r²SCAN", "starting_structure": "an ordered model of a disordered alloy, made by putting other elements into a structure from the Materials Project or the Crystallography Open Database and relaxing it with the learned potential PET-OMat"}, "values": {"host_band_gap_eV": 5.15, "stable_charges": [1, 0], "further_charges_may_be_stable": true, "transition_levels": [{"charges": "+1/0", "above_valence_band_eV": 4.08, "below_conduction_band_eV": 1.07}], "capture_of_a_carrier": {"charge_before": 0, "captures": "hole", "zero_phonon_line_eV": 4.08, "relaxation_energy_eV": 0.98, "mean_phonon_energy_meV": 88, "huang_rhys_factor": 11.2, "classical_barrier_to_nonradiative_capture_eV": 2.46, "emission_peak_if_radiative_eV": 3.1, "emission_width_at_300_K_eV": 0.71}}, "ground_state": {"method": "r²SCAN", "program": "our DFT code", "energy_above_hull_meV_per_atom": 2, "magnetic_order": "none"}, "notes_on_the_results": {"notes": ["VASP then relaxed the perfect cell and three of the defect's structures in HSE06, on the same lattice. The perfect cell's atoms moved by up to 0.02 Å, which gained 0.12 eV, and the defect's structures were given the same moves beforehand. The valence-band top is the perfect cell's highest level, moved by r²SCAN's step from its k-point to the true top. The gap of 5.15 eV is HSE06's by our DFT code on r²SCAN's structure, plus the 0.05 eV by which relaxing widened it at the cell's k-point. These values leave out spin–orbit coupling, which narrows the ground state's gap by 0.07 eV.", "A charge of −1 isn't counted, since its last carriers may belong to the host, and stay near the defect only in so small a cell. But it may be a real state of the defect.", "With r²SCAN, VASP also relaxed the states that are stable or nearly so in a larger supercell, of 190 atoms whose images lie 13.7 Å apart, and corrected them likewise. That changed their energies by 0.00 eV at +1, +0.03 eV at 0 and +0.21 eV at −1. HSE06 wasn't run in that cell, and its energies at those charges are given the same changes.", "As the Fermi level rises through the gap, the defect's charge seems to go from +1 to 0, then −1. (+1/0) lies 4.08 eV above the valence-band top and 1.07 eV below the conduction-band bottom. (0/−1) isn't settled, and came out 4.94 eV above the valence-band top and 0.21 eV below the conduction-band bottom.", "Counting from the valence-band top, the study from r²SCAN's energies, in HSE06's gap of 5.10 eV on r²SCAN's structure, has (+1/0) at 4.23 eV.", "At a charge of +1, it has 6 O at 1.82 to 2.04 Å, where Nb had 6 O at 1.88 to 2.10 Å. At a charge of 0, with one unpaired electron and 78% of the atoms' spin on one W, it has 6 O at 1.82 to 2.04 Å, where Nb had 6 O at 1.88 to 2.10 Å. At a charge of −1, it has 6 O at 1.85 to 2.03 Å, where Nb had 6 O at 1.88 to 2.10 Å.", "The defect's own relaxation in HSE06 gained 0.02 eV at +1, 0.10 eV at 0 and 0.05 eV at −1.", "At a charge of 0 the defect can capture a hole from the valence-band top, which frees 4.08 eV. The atoms then move, by 2.1 amu^½ Å in mass-weighted distance, and give 0.98 eV to phonons, so the emission peaks at 3.10 eV. Of that relaxation, 0.38 eV is the correction for the cell's size, mostly for the ions' polarisation beyond it. The motion and its forces are only those within the cell. By the forces that set off that motion, the phonons' mean energy is 88 meV, and so the Huang–Rhys factor is 11. That makes the band 0.69 eV wide at half its height in the cold, and 0.71 eV at 300 K. The two states' parabolas cross 2.5 eV up, which is the classical barrier to capture without light. Any error in HSE06's gap passes into these energies. Stiff modes rule the phonons' mean energy, so the Huang–Rhys factor is a lower bound. In our one test, HSE06 put the emission of C in GaN 0.6 eV too low.", "Where W has a partly filled d or f shell, its levels are less sure, since its starting structures and spins are r²SCAN's, and a hybrid too can misplace such a shell. At a charge of −1 the extra electrons spread widely from each of the search's usual starting structures that settled in PBEsol, whose conduction band lies too low. So four distorted starting structures were relaxed again at a k-point where that band lies 0.24 eV higher. None gave a settled structure with those electrons localised in the gap. A DX centre isn't ruled out."]}, "run_times": {"this_property": ["Our DFT code, r²SCAN single point (10 atoms, 98 k-points): 5 s on 4 vCPUs (AMD EPYC).", "Our DFT code, HSE06 single point with band energies (10 atoms, 4×4×4 k-mesh, bands at 6 k-points): 18 s on 16 vCPUs (AMD EPYC).", "Our DFT code, r²SCAN single point with band energies (10 atoms, 6×6×6 k-mesh, bands at 4 k-points): 12 s on 4 vCPUs (Intel Xeon Platinum 8488C).", "Our DFT code, r²SCAN DFPT Γ-point phonons, permittivity and Born charges with their ground state (10 atoms, 98 k-points, further k-points of its own for the field's response): 14 s on 16 vCPUs (AMD EPYC).", "pydefect, finite-size charge corrections, 16 runs: 2 to 3 s each on 4 vCPUs, summing to 37 s.", "Its runs, timed or not, include those on the perfect crystal, and the semilocal search for the defect's structures."]}}